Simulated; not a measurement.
{"formula": "Sc4IrCu3", "space_group": "P4/mmm", "property": "Mössbauer parameters", "of": {"nucleus": "193Ir"}, "method": {"name": "r²SCAN", "program": "dft", "known_error": "These runs use's own PAW data, which differ from the ground state's."}, "notes": ["Spin–orbit coupling is left out, which can move the gradients at and beside Ir. In our tests it moved some heavy elements' by next to nothing, and Bi's in Bi₂Se₃ by over half."], "structure": {"cell": {"a": 4.557, "c": 6.493}, "sites": [["Sc", "4i", 0, 0.5, 0.2468], ["Ir", "1a", 0, 0, 0], ["Cu", "1b", 0, 0, 0.5], ["Cu", "1c", 0.5, 0.5, 0], ["Cu", "1d", 0.5, 0.5, 0.5]], "relaxed_in": "r²SCAN", "starting_structure": "a calculated one from the Alexandria database"}, "values": {"sites": {"Ir": {"isomer_shift_mm_per_s": 2.25, "quadrupole_splitting_mm_per_s": -0.16, "Vzz_1e21_V_per_m2": -1.02, "asymmetry": 0, "Vzz_axis": "along c"}}}, "ground_state": {"method": "r²SCAN", "program": "dft", "energy_above_hull_meV_per_atom": 10, "magnetic_order": "none"}, "notes_on_the_results": {"notes": ["The parameters are for atoms at rest. Velocities are for the γ ray of 73 keV. The splitting has the sign of eQVzz, for the ground level's tabulated quadrupole moment Q of +751 mb (Stone, IAEA, INDC(NDS)-0833, 2021).", "At Ir, a coarser mesh of k-points changes the quadrupole splitting by 0.01 mm/s.", "By Löwdin's projections in the DFT code, Ir's d orbitals hold 8.17 electrons, and dxy + dx²−y² − (dxz + dyz)/2 − dz² is −0.04, with z along the axis of Vzz. These counts move charge from anions to cations, so they compare only between sites with like neighbours, and to about 0.03 electron. A positive imbalance makes Vzz more positive, but uneven p orbitals, which aren't counted, often outweigh it.", "The isomer shift is against Ir metal, from the density at the nucleus by a straight line that is fitted to the measured shifts of 7 sites. So few sites make the known error itself unsure, and five of them are complex ions, which we calculated in salts of our own choice.", "The remaining notes are on the crystal's structure and ground state.", "The crystal lies 10 meV per atom above another structure of this formula, one built by analogy with a form of Sc₄Cu₃Ga, in space group R-3m."]}, "run_times": {"this_property": ["r²SCAN single point with electric field gradients (8 atoms, 2,916 k-points): 72 s on 4 vCPUs (Intel Xeon).", "r²SCAN single point with electric field gradients on a coarser k-mesh as a check (8 atoms, 1,372 k-points): 32 s on 4 vCPUs (Intel Xeon).", "r²SCAN single point (8 atoms, 640 k-points): 25 s on 4 vCPUs (AMD EPYC).", "Together these used 8.6 vCPU-minutes."]}}